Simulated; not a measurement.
{"series": "elimination from an adsorbed fragment, as the face changes (reaction: CH₃* + H* → CH₂* + H₂(g); crystal: 4H-SiC; cover of the other sites: H; site: an atom of a step's edge and a top atom bonded to it)", "what_changes": "the face", "about": "These values are gathered from the members' own records, and the series may have further members that aren't given here. A pair of members is compared in the methods that have both. The methods disagree on it if two put it in opposite orders, each by more than any stated margin, and it's otherwise too close to tell if one is within that margin. Signs are counted likewise. A percentage is null where the mean size is within the margin. Agreement between methods doesn't show that they're right.", "quantities": [{"quantity": "the barrier from the lowest earlier minimum on the surface to the saddle, in eV", "methods_and_checks": ["Plane-wave PAW DFT on slabs in the DFT code, with no zero-point terms. A learned potential proposed the structures, r²SCAN+rVV10 converged them, and any other method is a single point on those. This sort of step hasn't been checked against measurements. Where 17 of our saddles' energies from the gas were set against experiments, mostly for small molecules on silicon and metals, r²SCAN+rVV10 was off by 0.38 eV on average (70% of their mean size), and too low in 16. On the same structures the error was 0.30 eV (55%) in rev-vdW-DF2, 0.28 eV (51%) in RPBE. RPBE has no dispersion term, so can put a state that dispersion binds, as it does a large adsorbed molecule, far too high. The methods' agreement is therefore also counted without it. A value “on a cluster” is a hybrid's on the slab, corrected to the named method on a cluster that is cut from it, and so isn't independent of that hybrid's."], "members": [{"member": "(000-1) with bilayer steps, at an atom of a step's edge and a top atom bonded to it (Si–CH₃ and C–H)", "r²SCAN+rVV10": 4.43, "HSE06-D3(BJ)": 4.67, "rev-vdW-DF2": 4.36, "RPBE": 4.4, "ωB97M-V": 4.96}, {"member": "(0001) with bilayer steps, at an atom of a step's edge and a top atom bonded to it (C–CH₃ and Si–H)", "r²SCAN+rVV10": 3.47, "CCSD(T) on a cluster": 3.83, "HSE06-D3(BJ)": 3.55, "rev-vdW-DF2": 3.41, "RPBE": 3.37, "ωB97M-V": 3.76}], "agreement": {"margin": 0.03, "all methods but RPBE and CCSD(T) on a cluster": {"on_each_member's_sign": {"agree": 2, "disagree": 0}, "on_each_pair's_order": {"agree": 1, "disagree": 0}}, "all methods": {"on_each_member's_sign": {"agree": 2, "disagree": 0}, "on_each_pair's_order": {"agree": 1, "disagree": 0}}, "HSE06-D3(BJ) against r²SCAN+rVV10": {"on_each_member's_sign": {"agree": 2, "disagree": 0}, "on_each_pair's_order": {"agree": 1, "disagree": 0}, "mean_difference": 0.16, "mean_absolute_difference_as_percent_of_the_mean_size": 4.1, "mean_absolute_difference_in_changes_between_members_as_percent_of_their_mean_size": 16.7}, "rev-vdW-DF2 against r²SCAN+rVV10": {"on_each_member's_sign": {"agree": 2, "disagree": 0}, "on_each_pair's_order": {"agree": 1, "disagree": 0}, "mean_difference": -0.065, "mean_absolute_difference_as_percent_of_the_mean_size": 1.6, "mean_absolute_difference_in_changes_between_members_as_percent_of_their_mean_size": 1.0}, "ωB97M-V against r²SCAN+rVV10": {"on_each_member's_sign": {"agree": 2, "disagree": 0}, "on_each_pair's_order": {"agree": 1, "disagree": 0}, "mean_difference": 0.41, "mean_absolute_difference_as_percent_of_the_mean_size": 10.4, "mean_absolute_difference_in_changes_between_members_as_percent_of_their_mean_size": 25.0}, "RPBE against r²SCAN+rVV10": {"on_each_member's_sign": {"agree": 2, "disagree": 0}, "on_each_pair's_order": {"agree": 1, "disagree": 0}, "mean_difference": -0.065, "mean_absolute_difference_as_percent_of_the_mean_size": 1.6, "mean_absolute_difference_in_changes_between_members_as_percent_of_their_mean_size": 7.3}}}, {"quantity": "the largest rise on the whole way from the reactants to the products, any desorption included, in eV", "methods_and_checks": ["Plane-wave PAW DFT on slabs in the DFT code, with no zero-point terms. A learned potential proposed the structures, r²SCAN+rVV10 converged them, and any other method is a single point on those. This sort of step hasn't been checked against measurements. Where 17 of our saddles' energies from the gas were set against experiments, mostly for small molecules on silicon and metals, r²SCAN+rVV10 was off by 0.38 eV on average (70% of their mean size), and too low in 16. On the same structures the error was 0.30 eV (55%) in rev-vdW-DF2, 0.28 eV (51%) in RPBE. RPBE has no dispersion term, so can put a state that dispersion binds, as it does a large adsorbed molecule, far too high. The methods' agreement is therefore also counted without it. A value “on a cluster” is a hybrid's on the slab, corrected to the named method on a cluster that is cut from it, and so isn't independent of that hybrid's."], "members": [{"member": "(000-1) with bilayer steps, at an atom of a step's edge and a top atom bonded to it (Si–CH₃ and C–H)", "r²SCAN+rVV10": 4.43, "HSE06-D3(BJ)": 4.67, "rev-vdW-DF2": 4.36, "RPBE": 4.4, "ωB97M-V": 4.96}, {"member": "(0001) with bilayer steps, at an atom of a step's edge and a top atom bonded to it (C–CH₃ and Si–H)", "r²SCAN+rVV10": 3.47, "CCSD(T) on a cluster": 3.83, "HSE06-D3(BJ)": 3.55, "rev-vdW-DF2": 3.41, "RPBE": 3.37, "ωB97M-V": 3.76}], "agreement": {"margin": 0.03, "all methods but RPBE and CCSD(T) on a cluster": {"on_each_member's_sign": {"agree": 2, "disagree": 0}, "on_each_pair's_order": {"agree": 1, "disagree": 0}}, "all methods": {"on_each_member's_sign": {"agree": 2, "disagree": 0}, "on_each_pair's_order": {"agree": 1, "disagree": 0}}, "HSE06-D3(BJ) against r²SCAN+rVV10": {"on_each_member's_sign": {"agree": 2, "disagree": 0}, "on_each_pair's_order": {"agree": 1, "disagree": 0}, "mean_difference": 0.16, "mean_absolute_difference_as_percent_of_the_mean_size": 4.1, "mean_absolute_difference_in_changes_between_members_as_percent_of_their_mean_size": 16.7}, "rev-vdW-DF2 against r²SCAN+rVV10": {"on_each_member's_sign": {"agree": 2, "disagree": 0}, "on_each_pair's_order": {"agree": 1, "disagree": 0}, "mean_difference": -0.065, "mean_absolute_difference_as_percent_of_the_mean_size": 1.6, "mean_absolute_difference_in_changes_between_members_as_percent_of_their_mean_size": 1.0}, "ωB97M-V against r²SCAN+rVV10": {"on_each_member's_sign": {"agree": 2, "disagree": 0}, "on_each_pair's_order": {"agree": 1, "disagree": 0}, "mean_difference": 0.41, "mean_absolute_difference_as_percent_of_the_mean_size": 10.4, "mean_absolute_difference_in_changes_between_members_as_percent_of_their_mean_size": 25.0}, "RPBE against r²SCAN+rVV10": {"on_each_member's_sign": {"agree": 2, "disagree": 0}, "on_each_pair's_order": {"agree": 1, "disagree": 0}, "mean_difference": -0.065, "mean_absolute_difference_as_percent_of_the_mean_size": 1.6, "mean_absolute_difference_in_changes_between_members_as_percent_of_their_mean_size": 7.3}}}, {"quantity": "the reaction energy, in eV", "methods_and_checks": ["Plane-wave PAW DFT on slabs in the DFT code, with no zero-point terms. A learned potential proposed the structures, r²SCAN+rVV10 converged them, and any other method is a single point on those. This sort of step hasn't been checked against measurements. Where 17 of our saddles' energies from the gas were set against experiments, mostly for small molecules on silicon and metals, r²SCAN+rVV10 was off by 0.38 eV on average (70% of their mean size), and too low in 16. On the same structures the error was 0.30 eV (55%) in rev-vdW-DF2, 0.28 eV (51%) in RPBE. RPBE has no dispersion term, so can put a state that dispersion binds, as it does a large adsorbed molecule, far too high. The methods' agreement is therefore also counted without it. A value “on a cluster” is a hybrid's on the slab, corrected to the named method on a cluster that is cut from it, and so isn't independent of that hybrid's."], "members": [{"member": "(000-1) with bilayer steps, at an atom of a step's edge and a top atom bonded to it (Si–CH₃ and C–H)", "r²SCAN+rVV10": 3.3, "CCSD(T) on a cluster": 3.35, "HSE06-D3(BJ)": 3.35, "rev-vdW-DF2": 3.08, "RPBE": 2.9, "ωB97M-V": 3.38}, {"member": "(0001) with bilayer steps, at an atom of a step's edge and a top atom bonded to it (C–CH₃ and Si–H)", "r²SCAN+rVV10": 2.35, "CCSD(T) on a cluster": 2.47, "HSE06-D3(BJ)": 2.44, "rev-vdW-DF2": 2.23, "RPBE": 2.0, "ωB97M-V": 2.44}], "agreement": {"margin": 0.03, "all methods but CCSD(T) on a cluster and RPBE": {"on_each_member's_sign": {"agree": 2, "disagree": 0}, "on_each_pair's_order": {"agree": 1, "disagree": 0}}, "all methods": {"on_each_member's_sign": {"agree": 2, "disagree": 0}, "on_each_pair's_order": {"agree": 1, "disagree": 0}}, "HSE06-D3(BJ) against r²SCAN+rVV10": {"on_each_member's_sign": {"agree": 2, "disagree": 0}, "on_each_pair's_order": {"agree": 1, "disagree": 0}, "mean_difference": 0.07, "mean_absolute_difference_as_percent_of_the_mean_size": 2.5, "mean_absolute_difference_in_changes_between_members_as_percent_of_their_mean_size": 4.2}, "rev-vdW-DF2 against r²SCAN+rVV10": {"on_each_member's_sign": {"agree": 2, "disagree": 0}, "on_each_pair's_order": {"agree": 1, "disagree": 0}, "mean_difference": -0.17, "mean_absolute_difference_as_percent_of_the_mean_size": 6.0, "mean_absolute_difference_in_changes_between_members_as_percent_of_their_mean_size": 10.5}, "ωB97M-V against r²SCAN+rVV10": {"on_each_member's_sign": {"agree": 2, "disagree": 0}, "on_each_pair's_order": {"agree": 1, "disagree": 0}, "mean_difference": 0.085, "mean_absolute_difference_as_percent_of_the_mean_size": 3.0, "mean_absolute_difference_in_changes_between_members_as_percent_of_their_mean_size": 1.1}, "CCSD(T) on a cluster against r²SCAN+rVV10": {"on_each_member's_sign": {"agree": 2, "disagree": 0}, "on_each_pair's_order": {"agree": 1, "disagree": 0}, "mean_difference": 0.085, "mean_absolute_difference_as_percent_of_the_mean_size": 3.0, "mean_absolute_difference_in_changes_between_members_as_percent_of_their_mean_size": 7.4}, "RPBE against r²SCAN+rVV10": {"on_each_member's_sign": {"agree": 2, "disagree": 0}, "on_each_pair's_order": {"agree": 1, "disagree": 0}, "mean_difference": -0.375, "mean_absolute_difference_as_percent_of_the_mean_size": 13.3, "mean_absolute_difference_in_changes_between_members_as_percent_of_their_mean_size": 5.3}}}]}